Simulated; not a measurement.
{"formula": "Li2FeGeO4", "space_group": "Pmn2_1", "property": "band gap", "method": {"name": "HSE06, without phonons or spin–orbit coupling", "program": "dft", "known_error": "In our tests on 44 magnetic insulators of 3d metals, HSE06 missed the measured gap, mostly an edge of absorption, by 0.7 eV on average, and was usually too wide."}, "notes": ["Whether the gap is direct is judged in the zone of the magnetic cell, which is twice as large as the crystal's primitive cell and folds its bands.", "Excitations within a partly filled d shell can absorb light far below this gap.", "The remaining notes are on the crystal's structure and ground state.", "r²SCAN+U can choose the wrong magnetic order, or give one to a crystal that really has none."], "caution": "The crystal's structure or ground state is in some doubt; see the notes after the results.", "structure": {"cell": {"a": 6.437, "b": 5.41, "c": 5.007}, "sites": [["Li", "4b", 0.2497, 0.1683, 0], ["Fe", "2a", 0, 0.6854, 0.007], ["Ge", "2a", 0, 0.3324, 0.4919], ["O", "2a", 0, 0.3258, 0.1403], ["O", "2a", 0, 0.644, 0.5958], ["O", "4b", 0.2243, 0.1787, 0.6073]], "relaxed_in": "r²SCAN+U (U = 2.5 eV on Fe)", "starting_structure": "a calculated one from the Materials Project"}, "values": {"band_gap_eV": 2.77, "gap_type": "direct", "least_direct_gap_eV": 2.77, "sizes_of_the_largest_moments_within_atomic_spheres_μB": {"Fe": 3.33}}, "ground_state": {"method": "r²SCAN+U", "program": "dft", "energy_above_hull_meV_per_atom": 0, "band_gap_eV": 2.17, "magnetic_order": "antiferromagnetic"}, "notes_on_the_results": {"notes": ["The remaining notes are on the crystal's structure and ground state.", "The lowest calculated mixture of competing phases rests on the fitted energy of Fe, with which that metal's compounds are usually off by 0.1 eV for each of its atoms, and seldom by over 0.3. Alloys and other metal-rich compounds of Fe are left out in r²SCAN+U, and one of them might lower the mixture."]}, "run_times": {"this_property": ["HSE06 single point with band energies (32 atoms, 24 k-points, bands at 5 k-points, spin-polarised): 57 s on 16 vCPUs (AMD EPYC 9R45)."]}}